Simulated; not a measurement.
{"formula": "BaAg2TiSe3S", "space_group": "P1", "property": "Seebeck coefficient against doping and temperature", "of": {"carriers": "holes"}, "method": {"name": "Boltzmann equation at a constant relaxation time, on r²SCAN's bands with spin–orbit coupling and without rVV10", "program": "The DFT code and BoltzTraP2 26.3.1", "known_error": "In our tests on 18 doped crystals with gaps under 1 eV in r²SCAN, it missed 76 measured coefficients by 24 μV/K in the median, and nine in ten by under 100."}, "notes": ["BoltzTraP2 interpolated the bands from 368 k-points that symmetry leaves distinct, and misses further points near the edges by about 1 meV.", "Each mass is that of one parabolic band with as many holes and the same conductivity or Seebeck coefficient. Those are of the holes alone, and count the undoped crystal's own among them.", "The values without an axis are for grains of all orientations side by side. In so low a symmetry the axes are the conductivity's principal ones, which are found anew at each doping and temperature.", "While one sign of carrier conducts, the coefficient depends on how the relaxation time changes with energy, and not on its length. The second set of values has scattering in proportion to the density of states, which in doped crystals missed measurements by more, nearly always falling short, and sometimes had the wrong sign.", "The highest power factor is sought among the dopings of 10¹⁷ to 10²¹ per cm³ that give the coefficient the carriers' own sign, and leave the Fermi level within 0.5 eV of the gap.", "Doping only moves the Fermi level in the static crystal's bands, which is crude at 10²¹ per cm³. Phonon drag and polarons are left out, and whether the crystal can be so doped or so heated isn't calculated.", "The remaining notes are on the crystal's structure and ground state.", "r²SCAN+rVV10 puts Cu's and Ag's filled d levels too high, so such a compound's gap is typically 0.6 to 1.1 eV too narrow, and can close."], "caution": "Some of these results are doubtful; see the notes after them.", "structure": {"cell": {"a": 6.347, "b": 6.48, "c": 6.613, "alpha": 100.71, "beta": 117.88, "gamma": 108.89}, "sites": [["Ag", "1a", 0, 0, 0], ["Ag", "1a", -0.0016, 0.2617, 0.3967], ["Ba", "1a", 0.4506, 0.6721, 0.1869], ["Ti", "1a", 0.5043, 0.1994, 0.7083], ["Se", "1a", 0.0937, 0.8531, 0.358], ["Se", "1a", 0.5107, 0.1739, 0.0706], ["Se", "1a", 0.5063, 0.5663, 0.6892], ["S", "1a", 0.8647, 0.2025, 0.7171]], "relaxed_in": "r²SCAN+rVV10", "starting_structure": "a calculated one from the Open Quantum Materials Database"}, "values": {"net_doping_per_cm3": [1e+18, 1e+19, 1e+20, 1e+21], "seebeck_coefficient_microvolt_per_K": {"300 K": [400, 210, 68, null], "600 K": [489, 296, 124, null], "900 K": [355, 344, 169, null]}, "seebeck_coefficient_with_scattering_by_density_of_states_microvolt_per_K": {"300 K": [349, 164, 37, null], "600 K": [436, 243, 78, null], "900 K": [411, 290, 112, null]}, "seebeck_coefficient_by_axis_microvolt_per_K": {"best conducting": {"300 K": [396, 205, 64, null], "600 K": [482, 290, 118, null], "900 K": [355, 336, 162, null]}, "second": {"300 K": [402, 212, 69, null], "600 K": [492, 299, 127, null], "900 K": [380, 348, 172, null]}, "third": {"300 K": [407, 217, 73, null], "600 K": [499, 307, 134, null], "900 K": [323, 353, 180, null]}}, "conductivity_over_relaxation_time_1e18_per_ohm_m_s": {"300 K": [0.059, 0.58, 5.2, null], "600 K": [0.055, 0.54, 5.0, null], "900 K": [0.12, 0.51, 4.7, null]}, "conductivity_over_relaxation_time_by_axis_1e18_per_ohm_m_s": {"best conducting": {"300 K": [0.088, 0.86, 7.2, null], "600 K": [0.078, 0.77, 6.8, null], "900 K": [0.17, 0.7, 6.2, null]}, "second": {"300 K": [0.054, 0.53, 4.9, null], "600 K": [0.051, 0.5, 4.7, null], "900 K": [0.11, 0.48, 4.4, null]}, "third": {"300 K": [0.036, 0.36, 3.5, null], "600 K": [0.036, 0.35, 3.5, null], "900 K": [0.087, 0.35, 3.3, null]}}, "undoped_seebeck_coefficient_microvolt_per_K": {"600 K": 378, "900 K": 293}, "undoped_seebeck_coefficient_with_scattering_by_density_of_states_microvolt_per_K": {"600 K": 625, "900 K": 428}, "undoped_seebeck_coefficient_by_axis_microvolt_per_K": {"best conducting": {"600 K": 354, "900 K": 293}, "second": {"600 K": 457, "900 K": 333}, "third": {"600 K": 328, "900 K": 243}}, "undoped_conductivity_over_relaxation_time_1e18_per_ohm_m_s": {"600 K": 0.005, "900 K": 0.097}, "undoped_conductivity_over_relaxation_time_by_axis_1e18_per_ohm_m_s": {"best conducting": {"600 K": 0.0072, "900 K": 0.13}, "second": {"600 K": 0.0044, "900 K": 0.088}, "third": {"600 K": 0.0034, "900 K": 0.071}}, "undoped_carriers_of_each_sign_per_cm3": {"600 K": 7.2e+16, "900 K": 1.6e+18}, "fermi_level_below_the_valence_band_top_eV": {"300 K": [-0.06, 0.01, 0.15, null], "600 K": [-0.17, -0.04, 0.13, null], "900 K": [-0.24, -0.12, 0.1, null]}, "conductivity_mass_in_electron_masses": {"300 K": [0.48, 0.48, 0.54, null], "600 K": [0.52, 0.52, 0.57, null], "900 K": [0.56, 0.56, 0.6, null]}, "seebeck_mass_in_electron_masses": {"300 K": [0.48, 0.48, 0.5, null], "600 K": [0.49, 0.49, 0.51, null], "900 K": [0.51, 0.51, 0.53, null]}, "highest_power_factor_over_relaxation_time_1e10_W_per_m_K2_s": {"300 K": 2.9, "600 K": 7.8, "900 K": 14}, "doping_at_that_power_factor_per_cm3": {"300 K": 3e+19, "600 K": 8e+19, "900 K": 2e+20}, "seebeck_coefficient_at_that_power_factor_microvolt_per_K": {"300 K": 137, "600 K": 139, "900 K": 139}, "gap_of_these_bands_eV": 0.73}, "ground_state": {"method": "r²SCAN+rVV10", "program": "dft", "energy_above_hull_meV_per_atom": 47, "magnetic_order": "none"}, "notes_on_the_results": {"notes": ["The undoped crystal's own electrons and holes change the coefficient by 10 μV/K or more up to 10¹⁸ per cm³ at 900 K, and the second set's often at heavier doping and lower temperature too. Those values hang on the gap, and on giving electrons and holes the same relaxation time. r²SCAN usually makes a gap too narrow. HSE06 gives these bands a gap of 1.33 eV.", "The bands have a gap of 0.73 eV, against a gap of 0.74 eV without spin–orbit coupling.", "Within 0.3 eV of their top, the valence bands have maxima at the zone-boundary point k = (−0.5, 0.5, 0.5) (one valley). Here k is in the reciprocal axes of the conventional cell. Valleys with a barrier of under 15 meV between them count as one.", "The undoped values hang on the gap, and the coefficient above all on the assumption that electrons and holes have the same relaxation time. At 600 K they hold only for a perfect crystal, since a real one's defects can outnumber so few carriers. At 300 K the gap is too wide for the sums to give them.", "A null Seebeck coefficient at one doping is where the Fermi level would lie over 0.5 eV beyond the gap, which wasn't calculated.", "The remaining notes are on the crystal's structure and ground state.", "The crystal's relaxation moved far from the starting structure."]}, "run_times": {"this_property": ["r²SCAN single point (8 atoms, 4×4×4 k-mesh): 23 s on 4 vCPUs (AMD EPYC).", "r²SCAN single point (8 atoms, 6×6×6 k-mesh): 15 s on 16 vCPUs (AMD EPYC).", "r²SCAN single point with band energies (8 atoms, 5×5×5 k-mesh, bands at 322 k-points): 23 s on 16 vCPUs (AMD EPYC).", "r²SCAN single point with band energies, 2 runs (8 atoms, 5×5×5 k-mesh): 38 s (bands at 39 k-points) and 43 s (bands at 45 k-points) on 4 vCPUs (AMD EPYC).", "r²SCAN+SOC single point with band energies, 3 runs (8 atoms, 120 k-points): from 76 s (bands at 81 k-points) to 2.4 min (bands at 112 k-points) on 16 vCPUs (Intel Xeon), summing to 5.3 min.", "BoltzTraP2, band interpolation and Boltzmann transport (8 atoms, 14 bands, 368 irreducible k-points): 9 s on 4 vCPUs (Intel Xeon).", "BoltzTraP2, band interpolation and search for valleys (8 atoms, 14 bands, 368 irreducible k-points): 5 s on 4 vCPUs (Intel Xeon).", "Together these used 1.7 vCPU-hours."]}}